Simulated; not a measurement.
{"formula": "Li2BaSrAsP", "space_group": "P3m1", "property": "effective masses", "method": {"name": "r²SCAN without spin–orbit coupling or phonons, as the bare bands' conductivity masses, averaged over each edge's carriers at 300 K", "program": "The DFT code and BoltzTraP2 26.3.1", "known_error": "In our tests against HSE06 with spin–orbit coupling, r²SCAN's mean masses were 8% off for the electrons of 12 semiconductors and 13% off for the holes of nine, which were mostly too light."}, "notes": ["A carrier's mass is the harmonic mean over directions.", "The distance to the next band is the least at one k-point, among the states within 0.1 eV of the edge.", "The remaining notes are on the crystal's structure and ground state.", "The gap in r²SCAN is typically 20 to 30% too narrow, by our tests."], "structure": {"cell": {"a": 4.507, "c": 8.418}, "sites": [["Li", "1a", 0, 0, 0], ["Li", "1b", "1/3", "2/3", 0.4518], ["Ba", "1c", "2/3", "1/3", 0.7298], ["Sr", "1c", "2/3", "1/3", 0.2225], ["As", "1a", 0, 0, 0.4618], ["P", "1b", "1/3", "2/3", 0.9909]], "relaxed_in": "r²SCAN", "starting_structure": "a calculated one from the Open Quantum Materials Database"}, "values": {"electron_mass_mₑ": 0.56, "electron_masses_by_direction_mₑ": {"in the ab plane": 0.4, "along c": 2.6}, "electron_density_of_states_mass_mₑ": 1.6, "effective_density_of_conduction_states_at_300_K_per_cm3": 5.2e+19, "conduction_bottom_at": "M", "distance_to_the_next_conduction_band_eV": 0.7, "hole_mass_mₑ": 0.56, "hole_masses_by_direction_mₑ": {"in the ab plane": 0.59, "along c": 0.52}, "hole_density_of_states_mass_mₑ": 0.99, "effective_density_of_valence_states_at_300_K_per_cm3": 2.5e+19, "valence_top_at": "Γ", "distance_to_the_next_valence_band_eV": 0.0}, "ground_state": {"method": "r²SCAN", "program": "dft", "energy_above_hull_meV_per_atom": 9, "magnetic_order": "none"}, "run_times": {"this_property": ["r²SCAN single point with band energies, 4 runs (6 atoms, 75 k-points): from 9 s (bands at 50 k-points) to 27 s (bands at 223 k-points) on 4 vCPUs (Intel Xeon), summing to 74 s.", "r²SCAN single point with band energies, 2 runs (6 atoms, 75 k-points, bands at 320 k-points): 9 to 10 s each on 16 vCPUs (Intel Xeon).", "BoltzTraP2, band interpolation and Boltzmann transport (6 atoms, 4 bands, 595 irreducible k-points): 51 s on 4 vCPUs (AMD EPYC).", "Together these used 13 vCPU-minutes."]}}